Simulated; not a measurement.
{"formula": "Mg2C3", "space_group": "Pnnm", "property": "self-trapping of a carrier as a small polaron", "of": {"carrier": "electron"}, "method": {"name": "r²SCAN supercell at one k-point, searched from several distortions in PBEsol, with the carrier's self-interaction avoided by taking its energy from an orbital of the distorted, neutral cell and its forces from a run with a twentieth of it, and corrected for the cell's size", "program": "VASP 6.6.1, with our DFT code for the permittivities, and pydefect 0.10.1 for the correction", "known_error": "In 34 cases in oxides and halides, of which only three were free holes, it agreed with measurement on whether a carrier traps itself."}, "notes": ["A starting distortion around a single atom was calculated for Mg, and for no other element.", "The remaining notes are on the crystal's structure and ground state.", "The gap in r²SCAN is typically 20 to 30% too narrow, by our tests."], "values": {"trapping_energy_eV": 0.0}, "structure": {"cell": {"a": 5.264, "b": 6.401, "c": 3.718}, "sites": [["Mg", "4g", 0.3917, 0.2089, 0], ["C", "2a", 0, 0, 0], ["C", "4g", 0.207, 0.8827, 0]], "relaxed_in": "r²SCAN", "starting_structure": "a calculated one from the Materials Project"}, "ground_state": {"method": "r²SCAN", "program": "our DFT code", "energy_above_hull_meV_per_atom": 59, "magnetic_order": "none"}, "notes_on_the_results": {"notes": ["The supercell has 80 atoms, and its images lie 10.5 Å apart. In that cell, at one mean-value k-point, away from Γ, VASP relaxed two starting distortions with PBEsol, and then with r²SCAN the lowest that stayed localised and the likeliest that didn't. In r²SCAN, at that k-point, the undistorted cell's lowest empty orbital is 69% on C and 31% on Mg, counting only what lies within spheres about the atoms, which would miss much of it if it is s-like.", "No self-trapped electron was found. Held on and around one C (one with 2 C neighbours), it costs 0.47 eV more than a free electron at the conduction-band bottom, and is on the verge of spreading out. So the trapping energy is given as 0. A large polaron, wider than the cell, isn't ruled out."]}, "run_times": {"this_property": ["Our DFT code, r²SCAN single point (10 atoms, 72 k-points): 3 s on 4 vCPUs (AMD EPYC 9R45).", "Our DFT code, r²SCAN DFPT Γ-point phonons, permittivity and Born charges with their ground state (10 atoms, 120 k-points, further k-points of its own for the field's response): 36 s on 4 vCPUs (AMD EPYC).", "pydefect, finite-size charge corrections, 2 runs: 3 to 7 s each on 4 vCPUs (AMD EPYC)."]}}